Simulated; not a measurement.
{"formula": "Ba4PCl5", "space_group": "Immm", "property": "spin–orbit splittings at the band edges", "method": {"name": "r²SCAN with spin–orbit coupling", "program": "dft", "known_error": "In our tests on 11 semiconductors with no atom heavier than tellurium, r²SCAN's split-off energies were typically 5% under the measured ones (in Carrier and Wei, arXiv:cond-mat/0403409), while its gaps are usually too narrow, and its spin splittings have had only one test against measurement (Sakano et al., arXiv:1205.3005)."}, "notes": ["The bands, and so the gap, were made self-consistent with spin–orbit coupling, with no atom moved.", "The crystal has an inversion, which with time reversal keeps every level twofold, so no band's spins are split.", "Coordinates of k are in the reciprocal axes of the conventional cell.", "The remaining notes are on the crystal's structure and ground state.", "The gap of a halide in r²SCAN+rVV10 is typically 25 to 35% too narrow, by our tests."], "values": {"r²SCAN_gap_without_the_coupling_eV": 1.83, "r²SCAN_gap_with_the_coupling_eV": 1.83, "valence_top_at": "zone-boundary point k = (0.5, 0, 0.5)", "conduction_bottom_at": "Γ", "valence_spin_splitting_meV": 0, "valence_spin_splitting_coefficient_α_eV_Å": 0, "conduction_spin_splitting_meV": 0, "conduction_spin_splitting_coefficient_α_eV_Å": 0}, "structure": {"cell": {"a": 4.746, "b": 8.487, "c": 17.508}, "sites": [["Ba", "4g", 0, 0.2512, 0], ["Ba", "4i", 0, 0, 0.3131], ["P", "2c", 0.5, 0.5, 0], ["Cl", "2b", 0, 0.5, 0.5], ["Cl", "8l", 0, 0.258, 0.1753]], "relaxed_in": "r²SCAN+rVV10", "starting_structure": "a calculated one from the Alexandria database"}, "ground_state": {"method": "r²SCAN+rVV10", "program": "dft", "energy_above_hull_meV_per_atom": 53, "magnetic_order": "none"}, "notes_on_the_results": {"notes": ["Without the coupling, neither edge is a threefold level that lies clear of the other bands, so no split-off energy is given."]}, "run_times": {"this_property": ["r²SCAN single point, 2 runs (10 atoms): 6 s (24 k-points) and 13 s (135 k-points) on 4 vCPUs (Intel Xeon).", "r²SCAN single point with band energies, 2 runs (10 atoms, 24 k-points): 10 s (bands at 26 k-points) and 14 s (bands at 45 k-points) on 4 vCPUs (Intel Xeon).", "r²SCAN+SOC single point with band energies (10 atoms, 24 k-points, with a search for the band edges over many further k-points): 11 s on 16 vCPUs (AMD EPYC).", "Together these used 5.8 vCPU-minutes."]}}